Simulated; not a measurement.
{"formula": "C12H8CdN8S2", "space_group": "P-1", "property": "vacancy", "of": {"defect": "N vacancy", "site": ["N", "2i", 0.1899, 0.2541, 0.6148], "charge": 0}, "method": {"name": "r²SCAN+rVV10 supercell, relaxed in a fixed cell", "program": "dft", "known_error": "In 25 pure metals the vacancy's energy was 0.3 eV from the measured one on average and up to 1.1 eV off, and five vacancies other than O's in compounds with a gap were 0.2 to 1.1 eV too low; no alloy or metallic compound was checked, and of magnetic compounds only two oxides, whose O vacancies were 0.3 and 0.9 eV too high."}, "notes": ["It is in a supercell of 124 atoms that repeats every 11.4 Å.", "Only the neutral defect was calculated, though in a crystal with a gap a charged one may cost less.", "An element's sites are numbered in the order in which the structure lists them.", "The remaining notes are on the crystal's structure and ground state.", "The gap in r²SCAN+rVV10 is typically 20 to 30% too narrow, by our tests."], "caution": "Some of these results are doubtful; see the notes after them.", "values": {"formation_energy_with_its_atom_put_in_its_element_eV": 2.33, "the_same_with_no_atom_moved_eV": 8.38, "element_as": "N₂ molecules", "change_of_net_moment_muB": 1.0}, "structure": {"cell": {"a": 5.491, "b": 7.176, "c": 9.363, "alpha": 94.81, "beta": 102.77, "gamma": 94.49}, "sites": [["Cd", "1a", 0, 0, 0], ["C", "2i", 0.0624, 0.796, 0.4357], ["C", "2i", 0.252, 0.1771, 0.7438], ["C", "2i", 0.3076, 0.3817, 0.4044], ["C", "2i", 0.3489, 0.3765, 0.5558], ["C", "2i", 0.4376, 0.7729, 0.9123], ["C", "2i", 0.459, 0.5065, 0.3486], ["N", "2i", 0.0513, 0.088, 0.7701], ["N", "2i", 0.1499, 0.8949, 0.3439], ["N", "2i", 0.1899, 0.2541, 0.6148], ["N", "2i", 0.3837, 0.1413, 0.107], ["H", "2i", 0.1716, 0.7556, 0.5371], ["H", "2i", 0.1632, 0.2872, 0.3294], ["H", "2i", 0.4407, 0.1859, 0.81], ["H", "2i", 0.4276, 0.5108, 0.2307], ["S", "2i", 0.1883, 0.6554, 0.9389]], "relaxed_in": "r²SCAN+rVV10", "starting_structure": "a measured one from the Crystallography Open Database"}, "ground_state": {"method": "r²SCAN+rVV10", "program": "dft", "energy_above_hull_meV_per_atom": 263, "magnetic_order": "none"}, "notes_on_the_results": {"notes": ["Of the sites that DFT relaxed, the cheapest is N3.", "Relaxing moves the nearest atoms: 3 C by between 0.32 Å inwards and 0.25 Å outwards. The distances that shorten by 0.4 Å or more, to under 3.6 Å, are 1 C–N from 2.15 to 1.40 Å, 1 C–C from 2.48 to 1.47 Å, 1 C–C from 2.96 to 2.41 Å, 1 C–C from 3.67 to 2.58 Å, 1 C–N from 3.55 to 2.54 Å, 1 C–H from 2.81 to 2.14 Å and 16 more, which may include new bonds. Further out, 2 N and 3 H move by 0.6 to 1.0 Å.", "The crystal's gap in r²SCAN+rVV10 is 3.43 eV, and the vacancy leaves 3.0 empty states in it, about 2.7 eV above the valence band. Its filled levels lie in the valence band or near it, so any electrons that it frees lie that low, which doesn't rule out a deep donor.", "A learned potential (PET-OMat) gave DFT its first guesses. It also pushed the atoms around this vacancy to look for other minima, and the lowest that it reached in that way led DFT to the form that counts. Such a search can miss a still lower one. Also relaxed: N2 from its first guess, 0.18 eV higher (its largest move is H's 1.12 Å and its shortest new contact is C–N at 1.38 Å); N4 from its first guess, 0.86 eV higher (its largest move is S's 0.89 Å, its shortest new contact is C–Cd at 2.25 Å and its highest filled level lies about 1.9 eV above the valence band); N3 from its first guess, 1.11 eV higher (its largest move is H's 1.66 Å, its shortest new contact is C–C at 1.44 Å and its highest filled level lies about 1.8 eV above the valence band); N4 from a pushed guess, 1.46 eV higher; N1 from the undistorted crystal, 1.71 eV higher; N2 from the undistorted crystal, 1.81 eV higher.", "The crystal lies above a mixture that has elemental N, so N's chemical potential in it may be above the element's, which would raise the energy by as much."]}, "run_times": {"this_property": ["The learned potential PET-OMat, relaxations of a supercell with a vacancy (123 atoms, 4 defect positions): 8.9 min on 16 vCPUs (AMD EPYC).", "r²SCAN+rVV10 relaxation in a fixed cell, 21 runs (4 k-points): from 38 s (123 atoms, 8 steps) to 1.7 min (123 atoms, spin-polarised, 13 steps) on 16 vCPUs (AMD EPYC), summing to 23 min.", "r²SCAN+rVV10 single point, 27 runs: from 8 s (31 atoms, 48 k-points) to 65 s (123 atoms, 12 k-points, spin-polarised) on 16 vCPUs (AMD EPYC), summing to 14 min.", "r²SCAN+rVV10 single point (31 atoms, 16 k-points): 15 s on 4 vCPUs (AMD EPYC).", "Together these used 12 vCPU-hours.", "Its runs, timed or not, include those on the perfect crystal, but not any shared ones behind its element's energy."]}}